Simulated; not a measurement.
{"formula": "NaInSnS4", "space_group": "I-4", "property": "band gap", "method": {"name": "HSE06, without phonons or spin–orbit coupling, but for the values that name the coupling", "program": "dft", "known_error": "In our tests on 150 semiconductors to which it gave 1 to 4 eV, HSE06 missed the measured gap by 0.3 eV on average, and was up to about 1 eV too narrow in ionic ones."}, "notes": ["The change that spin–orbit coupling makes to the gap is from HSE06 made self-consistent with it."], "caution": "The crystal's structure or ground state is in some doubt; see the notes after the results.", "values": {"band_gap_eV": 3.18, "gap_type": "direct", "valence_top_at": "Γ", "conduction_bottom_at": "Γ", "least_direct_gap_eV": 3.18, "band_gap_with_spin_orbit_eV": 3.17, "least_direct_gap_with_spin_orbit_eV": 3.17}, "measured": ["Measured on NaInSnS4 (hexagonal): band gap 2.4 eV."], "structure": {"cell": {"a": 6.399, "c": 8.996}, "sites": [["Na", "2a", 0, 0, 0], ["In", "2c", 0, 0.5, 0.25], ["Sn", "2b", 0, 0, 0.5], ["S", "8g", 0.2242, 0.2227, 0.3563]], "relaxed_in": "r²SCAN+rVV10", "starting_structure": "a calculated one from the Alexandria database"}, "ground_state": {"method": "r²SCAN+rVV10", "program": "dft", "energy_above_hull_meV_per_atom": 81, "band_gap_eV": 2.58, "band_gap_with_spin_orbit_eV": 2.57, "magnetic_order": "none"}, "notes_on_the_results": {"notes": ["The remaining notes are on the crystal's structure and ground state.", "The crystal lies 81 meV per atom above another structure of this formula, one from our own calculations in space group P2/m."]}, "run_times": {"this_property": ["HSE06 single point with band energies (7 atoms, 4×4×4 k-mesh, bands at 2 k-points): 17 s on 16 vCPUs (Intel Xeon).", "HSE06 single point (7 atoms, 3×3×3 k-mesh): 9 s on 16 vCPUs (Intel Xeon).", "HSE06+SOC single point (7 atoms, 3×3×3 k-mesh): 35 s on 16 vCPUs (Intel Xeon).", "Together these used 16 vCPU-minutes."]}}